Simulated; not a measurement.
{"formula": "CoSb3", "space_group": "Im-3", "property": "the electronic and static permittivities, Born charges and optical vibrations at Γ", "method": {"name": "the dielectric response, starting from the crystal as relaxed in r²SCAN", "program": "our DFT code", "as_run": ["Our DFT code calculated the response to a field and the vibrations at Γ by perturbation theory in r²SCAN, for the relaxed crystal. The k-mesh may be coarse for the vibrations. It wasn't refined further, since a small error in their forces would change the static permittivity by under 4%."], "in_general": "Perturbation theory gives the electronic permittivity and, except in most magnets, the Born charges. Where it can't take the ground state's functional, another stands in. Harmonic vibrations give the ions' part. Against measurements, r²SCAN's electronic permittivity was typically 5% off (HSE06's 2%), at worst 31% high or 66% low, and the top frequency 3%. Across 120 crystals, r²SCAN's static permittivity was typically 4% off below 20, and 21% above. Our DFT code gives the electrons' response and force constants. A repeat uses VASP. Our own scripts take slopes where runs give only forces or Berry phases, impose symmetry and sum rules, find the modes, and apply Gonze and Lee's formulas.", "caveats": ["In our tests r²SCAN's ε∞ was 7% above measurement in GaAs, but 29% in Cu₂O, whose band edge has d states."]}, "notes": ["Our DFT code calculated the response to a field and the vibrations at Γ by perturbation theory in r²SCAN, for the relaxed crystal. The k-mesh may be coarse for the vibrations. It wasn't refined further, since a small error in their forces would change the static permittivity by under 4%."], "caution": "Some of these results are doubtful; see the notes after them.", "structure": {"cell": {"a": 9.056}, "sites": [["Co", "8c", 0.25, 0.25, 0.25], ["Sb", "24g", 0, 0.1586, 0.334]], "relaxed_in": "r²SCAN", "starting_structure": "a measured one from the Crystallography Open Database"}, "values": {"electronic_permittivity": null, "static_permittivity": null, "refractive_index": null, "birefringence": null, "lowest_optical_vibration_at_Γ_in_cm⁻¹": null, "highest_vibration_at_Γ_without_the_longitudinal_shift_in_cm⁻¹": null, "highest_vibration_at_Γ_with_the_longitudinal_shift_in_cm⁻¹": null}, "notes_on_the_results": {"notes": ["This tool's values are printed only as calculated, and are too unsure to count as results. The response to a field didn't converge with the k-points. Our DFT code puts the error of ε∞ at 3.4.", "Electronic permittivity ε∞, with the ions held: 26.61. Well below the gap and above the vibrations, the mean gives a refractive index of 5.159. In r²SCAN, whose gaps are usually too narrow, the least direct gap is only 0.43 eV, so the index and the figures that follow from it may be too large. In our tests r²SCAN's ε∞ was 7% above measurement in GaAs, but 29% in Cu₂O, whose band edge has d states.", "Born charges in e, as means over directions: Co −5.88 (principal values −6.34, −6.34 and −4.96), Sb +1.96 (principal values +1.54, +1.62 and +2.72).", "Static permittivity, with the ions free and the cell held: 33.9. Of the 7.33 that the ions add to the mean, 3.20 comes from the vibration at 243 cm⁻¹ (kinetic energy 87% Co and 13% Sb), 1.60 from that at 122 cm⁻¹ (91% Sb) and 1.49 from that at 268 cm⁻¹ (86% Co and 14% Sb). The polar vibrations' mean frequency, weighted by what each adds and taken over inverse squares, is 188 cm⁻¹. That leaves out those under 122 cm⁻¹, which together add only 0.08.", "Optical vibrations at Γ, without the longitudinal shift, run from 82 to 268 cm⁻¹, and number 45. The lowest one's kinetic energy is 99% Sb, and the highest one's 86% Co and 14% Sb. With the field that a long polar wave brings, the highest frequency in any direction is 282 cm⁻¹."], "on_the_method": {"caveats": ["This tool's values are printed only as calculated, and are too unsure to count as results.", "In r²SCAN, whose gaps are usually too narrow, the least direct gap is only 0.43 eV, so the index and the figures that follow from it may be too large."]}}, "run_times": {"this_calculation": ["Our DFT code, r²SCAN DFPT Γ-point phonons, permittivity and Born charges with their ground state (16 atoms, 5×5×5 k-mesh, 10×10×10 k-mesh for the field's response in a reduced basis): 22 min on 16 vCPUs (Intel Xeon).", "Our DFT code, r²SCAN DFPT permittivity and Born charges with their ground state (16 atoms, 8×8×8 k-mesh, 12×12×12 k-mesh for the field's response in a reduced basis): 14 min on 16 vCPUs (Intel Xeon).", "Together these used 9.6 vCPU-hours."]}}